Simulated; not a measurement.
{"formula": "GdY7O12", "space_group": "I2_12_12_1", "property": "dielectric response", "method": {"name": "r²SCAN finite displacements for the vibrations and the Born charges, by forces and Berry phases, and HSE06 perturbation theory for the electronic permittivity, at 0 K, in its magnetic order", "program": "dft", "known_error": "In our tests of this method on magnetic insulators in which HSE06 gave a value, most of them with a U, the electronic permittivity was typically 5% from the measured one (12 crystals, whose mean errors reached 10%), and the static one typically 7% (15, many measured at room temperature, whose mean errors reached 21%)."}, "notes": ["Perturbation theory here doesn't take r²SCAN with spin, so the electronic permittivity is HSE06's, on the same structure.", "The indices and the reflectance, at normal incidence, hold well below the gap and above the vibrations, and the polarisability is by Clausius and Mossotti's relation.", "Tensors have x along a and y in the plane of a and b, and a Born tensor is that of the atom at its site's listed position, with a row for each direction of the field. An element's sites are numbered in the structure's order.", "The listed frequencies are harmonic, at Γ and transverse, with each degenerate set given once. Stability away from Γ wasn't calculated.", "The static permittivity is for a cell that keeps its shape, so it leaves out any part from a piezoelectric strain.", "The remaining notes are on the crystal's structure and ground state.", "The gap in r²SCAN is typically 20 to 30% too narrow, by our tests.", "r²SCAN can choose the wrong magnetic order, or give one to a crystal that really has none."], "caution": "The crystal's structure or ground state is in some doubt; see the notes after the results.", "values": {"static_permittivity": 12.7, "electronic_permittivity": 3.53, "ionic_permittivity": 9.18, "refractive_index": 1.88, "principal_refractive_indices": [1.879, 1.88, 1.88], "birefringence": 0.0, "reflectance_below_the_gap": 0.093, "electronic_polarisability_Å3_per_formula_unit": 32.9, "static_permittivity_tensor": [[12.7, 0, 0], [0, 12.8, 0], [0, 0, 12.7]], "electronic_permittivity_tensor": [[3.53, 0, 0], [0, 3.53, 0], [0, 0, 3.53]], "born_charges_e": [{"site": "Gd", "mean": 3.7, "tensor": [[3.59, 0.38, 0], [0.42, 3.95, 0], [0, 0, 3.55]]}, {"site": "Y1", "mean": 3.63, "tensor": [[3.5, 0, 0], [0, 3.53, -0.37], [0, -0.38, 3.87]]}, {"site": "Y2", "mean": 3.63, "tensor": [[3.51, 0, 0], [0, 3.58, 0.33], [0, 0.37, 3.82]]}, {"site": "Y3", "mean": 3.63, "tensor": [[3.88, 0, -0.42], [0, 3.44, 0], [-0.37, 0, 3.56]]}, {"site": "Y4", "mean": 3.63, "tensor": [[3.88, 0, 0.34], [0, 3.47, 0], [0.29, 0, 3.55]]}, {"site": "Y5", "mean": 3.62, "tensor": [[3.53, -0.34, 0], [-0.37, 3.86, 0], [0, 0, 3.47]]}, {"site": "Y6", "mean": 3.78, "tensor": [[3.75, 0.46, 0.42], [0.44, 3.79, -0.46], [0.47, -0.42, 3.79]]}, {"site": "O1", "mean": -2.44, "tensor": [[-2.35, 0.03, -0.22], [0.05, -2.29, 0.25], [-0.17, 0.16, -2.69]]}, {"site": "O2", "mean": -2.47, "tensor": [[-2.36, -0.03, -0.27], [-0.07, -2.31, -0.31], [-0.23, -0.21, -2.73]]}, {"site": "O3", "mean": -2.45, "tensor": [[-2.69, -0.19, -0.18], [-0.23, -2.36, -0.02], [-0.27, -0.05, -2.3]]}, {"site": "O4", "mean": -2.45, "tensor": [[-2.69, 0.21, -0.14], [0.26, -2.37, -0.01], [-0.23, 0.03, -2.29]]}, {"site": "O5", "mean": -2.44, "tensor": [[-2.29, -0.25, 0.05], [-0.16, -2.68, 0.18], [0.01, 0.22, -2.35]]}, {"site": "O6", "mean": -2.46, "tensor": [[-2.32, 0.22, 0.1], [0.12, -2.7, -0.15], [0.07, -0.2, -2.35]]}], "infrared_active_frequencies_cm-1": [101, 114, 119, 119, 119, 119, 128, 130, 131, 142, 152, 154, 155, 160, 162, 164, 170, 177, 177, 179, 180, 187, 191, 192, 213, 223, 227, 229, 230, 234, 236, 237, 240, 286, 287, 288, 289, 290, 290, 308, 310, 311, 311, 314, 316, 317, 317, 319, 322, 323, 323, 341, 342, 343, 344, 345, 345, 355, 356, 358, 371, 372, 374, 389, 389, 391, 404, 404, 405, 428, 429, 429, 446, 448, 448, 456, 457, 459, 473, 475, 476, 524, 525, 527, 552, 553, 555, 587, 588, 590], "permittivity_that_each_adds": [0.0, 0.0, 0.01, 0.0, 0.01, 0.0, 0.0, 0.0, 0.0, 0.02, 0.0, 0.0, 0.01, 0.01, 0.0, 0.0, 0.03, 0.04, 0.02, 0.0, 0.0, 0.0, 0.0, 0.0, 0.0, 0.02, 0.04, 0.0, 0.01, 0.06, 0.02, 0.04, 0.01, 0.84, 1.12, 1.05, 0.37, 0.11, 0.17, 0.01, 0.0, 0.33, 0.42, 0.01, 0.14, 0.1, 0.01, 0.0, 0.42, 0.44, 0.34, 0.03, 0.01, 0.01, 0.01, 0.0, 0.0, 0.82, 0.92, 0.92, 0.0, 0.01, 0.01, 0.0, 0.0, 0.0, 0.02, 0.03, 0.02, 0.0, 0.0, 0.0, 0.01, 0.01, 0.02, 0.0, 0.0, 0.0, 0.0, 0.0, 0.0, 0.0, 0.0, 0.0, 0.04, 0.03, 0.03, 0.0, 0.0, 0.0], "other_optical_frequencies_cm-1": [106, 119, 128, 150, 180, 193, 222, 234, 236, 305, 322, 325, 348, 351, 355, 374, 375, 385, 391, 416, 432, 508, 559, 565, 567, 580, 583], "highest_polar_longitudinal_frequency_cm-1": 628}, "structure": {"cell": {"a": 10.63, "b": 10.633, "c": 10.639}, "sites": [["Gd", "4c", 0, 0.25, 0.2181], ["Y", "4a", 0.2832, 0, 0.25], ["Y", "4a", 0.7816, 0, 0.25], ["Y", "4b", 0.25, 0.2167, 0], ["Y", "4b", 0.25, 0.7176, 0], ["Y", "4c", 0, 0.25, 0.7174], ["Y", "8d", 0.0007, 0.4998, 0.9988], ["O", "8d", 0.0982, 0.1408, 0.8698], ["O", "8d", 0.0996, 0.3608, 0.3718], ["O", "8d", 0.1297, 0.4012, 0.6414], ["O", "8d", 0.1307, 0.0963, 0.139], ["O", "8d", 0.1404, 0.13, 0.5985], ["O", "8d", 0.1423, 0.3706, 0.0979]], "relaxed_in": "r²SCAN", "starting_structure": "a guess, made by putting other elements into another crystal's structure, and relaxing or resizing it with learned potentials"}, "ground_state": {"method": "r²SCAN", "program": "dft", "energy_above_hull_meV_per_atom": 1, "magnetic_order": "ferromagnetic", "kind_of_order_is_decided_in_this_method": false}, "notes_on_the_results": {"notes": ["Of the 9.18 that the ions add to the mean permittivity, 1.12 comes from the vibration at 287 cm⁻¹ (kinetic energy 69% O and 30% Y), 1.05 from that at 288 cm⁻¹ (68% O and 29% Y) and 0.92 from that at 356 cm⁻¹ (88% O and 11% Y). The lowest vibration that adds 0.1 or more is at 286 cm⁻¹ (57% O and 38% Y), and adds 0.84. The polar vibrations' mean frequency, weighted by what each adds and taken over inverse squares, is 310 cm⁻¹. That leaves out those under 177 cm⁻¹, which together add only 0.10.", "The lowest optical vibration's kinetic energy is 65% Gd and 28% Y, and the highest one's 96% O.", "For comparison, the crystal was relaxed again and calculated wholly in PBEsol. Its volume there is 1.9% smaller. That gives a mean electronic permittivity of 4.13 and a static one of 13.7, with the lowest vibration at 100 cm⁻¹. That relaxation, and any run in PBEsol with phonons or Berry phases, count in this record's times, but not in its values.", "The remaining notes are on the crystal's structure and ground state.", "The magnetic order is undecided, since the lowest states are too close to rank with confidence.", "The gap depends on the order: in r²SCAN and on the same k-points, another state, with opposed spins and no net moment, has a gap that is 0.08 eV wider."]}, "run_times": {"this_property": ["r²SCAN finite-difference Γ-point phonons with their ground state (40 atoms, 3×3×3 k-mesh, spin-polarised): 41 min on 16 vCPUs (AMD EPYC).", "r²SCAN single point with Berry-phase polarisation, 61 runs (40 atoms, 3×3×3 k-mesh, spin-polarised): 4.6 to 8.1 min each on 16 vCPUs (AMD EPYC), summing to 5.4 h.", "HSE06 single point (40 atoms, 4 k-points, spin-polarised): 69 s on 16 vCPUs (AMD EPYC).", "HSE06 DFPT permittivity and Born charges with their ground state (40 atoms, 4 k-points, spin-polarised): 20 min on 32 vCPUs (AMD EPYC).", "PBEsol single point (40 atoms, 3×3×3 k-mesh, spin-polarised): 86 s on 4 vCPUs (AMD EPYC).", "PBEsol single point (40 atoms, 72 k-points, spin-polarised): 55 s on 16 vCPUs (AMD EPYC).", "PBEsol relaxation (40 atoms, 3×3×3 k-mesh, spin-polarised, 6 steps): 43 s on 16 vCPUs (AMD EPYC).", "PBEsol single point with band energies, 2 runs (40 atoms, 72 k-points, spin-polarised): 66 s (bands at 15 k-points) and 1.7 min (bands at 37 k-points) on 16 vCPUs (AMD EPYC).", "PBEsol DFPT Γ-point phonons, permittivity and Born charges with their ground state (40 atoms, 3×3×3 k-mesh, spin-polarised): 74 min on 16 vCPUs (AMD EPYC).", "Together these used 129 vCPU-hours."]}}